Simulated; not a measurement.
{"reaction": "[Ru(H₂O)₆]³⁺ + C₂H₃O₂⁻ ⇌ [Ru(C₂H₃O₂)(H₂O)₅]²⁺ + H₂O", "what": "Binding of C₂H₃O₂⁻, to give Ru(III) with 1 × acetate, at a net charge of +2", "ligand": {"name": "acetate", "as_a_neutral_molecule": "C₂H₄O₂", "SMILES_without_its_movable_protons,_and_with_its_donors_numbered": "[O-:1]C(C)=[O:2]"}, "about": "An equilibrium in water at 25 °C and infinite dilution, of the sort that decides what wet etches, cleans and polishes dissolve and keep in solution. A complex here has one central atom, and is given in its lowest form found, with whatever number of bound waters that has. Ions and ligands are crossed to fill series, so many of these species would really precipitate, polymerise or react further, or form too slowly to be seen, and none of that is considered.", "series": ["Binding of C₂H₃O₂⁻, to give M(III) with 1 × acetate, at a net charge of +2", "Binding of L, with a charge of −1, to give Ru(III) with 1 × L, at a net charge of +2", "Binding of C₂H₃O₂⁻, to give Ru(III) with n × acetate, at a net charge of +3 − n"], "method": {"solvent": "There are two models of the water, both inside a continuum. The fuller one gives each solute 12 explicit outer waters, beyond any that are bound to its centre. The other has no outer waters. The continuum has no hydrogen bonds, and hydrates small or highly charged ions too weakly, so without outer waters a reaction that neutralises charge is often too favourable by many powers of ten.", "structures": "The learned potential OrbMol-v2, with a cheap continuum and corrections from DFT, searched the number of bound waters, the donors, the protons' places, the shape and the conformation. The lowest forms were then relaxed in B3LYP-D4 by PySCF, in C-PCM water with SMD's radii, with def2-SVP on H to F, def2-TZVP on heavier atoms (less the main groups' f functions), and diffuse functions on N, chalcogens and halogens. They were ranked by their free energy in ωB97M-V, the main method, less 8 kJ/mol for each bound water, which is our estimate of its gain from outer waters. The lowest was given outer waters, as were any close second and any likely form with one or two more bound waters, which may last only among outer ones. The lowest of those was then taken, by that method and the potential's vibrations, or by DFT's own where those were in doubt. It's used in every method. The model with no outer waters uses the form from which that cluster was begun, which needn't be its own lowest. Except under its clusters, a species is described below as it is with no outer waters.", "outer_waters": "The learned potential searched about 250 arrangements of the outer waters on that form, and B3LYP-D4 relaxed the whole of the likeliest cluster in which the solute keeps its protons and ligands. Its vibrations are from one-sided differences of DFT's forces, less the potential's estimate of their anharmonic error. A solute X has the chemical potential of X(H₂O)₁₂, less that of (H₂O)₁₂ at a twelfth of the liquid's concentration. One minimum so stands for the liquid's many arrangements. Bound waters may come off as it relaxes, which leaves more than 12 outer ones, and those further ones are subtracted at water's own chemical potential. The solute's conformation isn't searched again among the waters, so it may keep an inner hydrogen bond that they would really open. A free ligand, or an ion with only water's ligands, usually has the mean of two or three independent searches. Any CCSD(T) value with outer waters is ωB97M-V's, plus what CCSD(T) changes in the reaction without them, in which each proton is for this counted as H₃O⁺ less H₂O. There is none if a species has another form among the waters.", "free_energies": "All methods share the terms for nuclear motion: a rigid rotor with B3LYP-D4's unscaled harmonic vibrations, from differences of its forces, with Grimme's free-rotor entropy for modes under about 100 cm⁻¹. Small imaginary wavenumbers, which waters' nearly free turns often give, count as real. The terms include the spin's multiplicity and the symmetry number, which for a complex and its clusters is that of its donors on the nearest ideal polyhedron, halved if it's chiral and its ligand isn't. A linear complex has the whole molecule's, if that is larger. Other forms, conformers and orbital degeneracy aren't counted. Solutes are at 1 mol/L, and water is the pure liquid.", "energies": "Final energies are single points by PySCF, in the def2-TZVPD basis with density fitting, in SMD's continuum of water at 25 °C, with SMD18's radii for Br and I and at least 2 Å for each metal. Elements past Kr have def2's scalar-relativistic core potentials, and there is no other relativity, no spin–orbit coupling and no counterpoise correction. The second continuum is C-PCM, with 1.2 times the van der Waals radii (1.32 Å for H, and at least 2.4 Å for metals) and no surface tensions. The values in a vacuum are on the same structures. There most ions with two or more negative charges don't bind their last electrons, which only the basis holds in. Open shells are unrestricted. Several fillings of the centre's open shell were tried where its levels lie close.", "water": "With outer waters, a water molecule's chemical potential is the step from (H₂O)₁₂ to (H₂O)₁₃, by the means of about 16 searches of each. Without them, it's that of one molecule in the continuum, at 55.34 mol/L.", "properties": "Charges, spins and Wiberg's bond orders are of ωB97M-V's orbitals in SMD, in intrinsic atomic orbitals that are built on the free atoms' Hartree–Fock orbitals. The frontier levels are that calculation's too, where the lowest empty one is often a diffuse state, and the dipole is about the centre of mass.", "tests": "Of 464 species that were searched again with twice the starts, 13 came out over 14 kJ/mol lower with outer waters, which is 2.5 powers of ten in a constant, and 13 as much higher. The largest fall was 25 kJ/mol. Of 925 searches of outer waters on ions that had several, 1 ended over 25 kJ/mol above their middle one, or the lower of two. Such a stray is left out, but wouldn't be noticed in a complex with a ligand, which nearly always has only one. In 189 reactions with no outer waters, ωB97M-V/def2-QZVPPD was 2.9 kJ/mol from the main method on average (4.2% of their free energies' mean size). In 189 reactions with no outer waters, ωB97M-V by Psi4 was 0.9 kJ/mol from the main method on average (1.3% of their free energies' mean size).", "runs": "The runs below include those on rival forms, whose warnings needn't apply to the forms that are used."}, "doubts": ["Some of these results are doubtful; see the notes after them."], "results": [{"model": "with 12 outer waters", "equation": "[Ru(H₂O)₆]³⁺ + C₂H₃O₂⁻ ⇌ [Ru(C₂H₃O₂)(H₂O)₅]²⁺ + H₂O", "known_error": "Against 553 binding constants that were measured, or follow from measured constants, ωB97M-V's values with 12 outer waters were 2.5 powers of ten off on average (50% of their mean size), with a mean error of +1.8. The other methods' average misses were: PBE0-D3(BJ) 3.3, r²SCAN-D4 2.9, CCSD(T) 2.5 (on 131). Between like-charged cases that differ only in the ion or the ligand, the 2741 changes were off by 67% of their measured mean size, and 92% of the 1754 of a power of ten or more had the right sign. Within one oxidation state, the 2708 changes were off by 67% of their measured mean size, and 92% of the 1736 of a power of ten or more had the right sign. The check of ωB97M-V, whose marks were 2 powers of ten, 50% and 85%, was missed. For the 270 with a ligand that we class, like this one, as binding by one donor, the mean error was +0.3, with a standard deviation of 1.9. For the 51 with this case's charges, the mean error was +0.3, with a standard deviation of 2.1. For the 17 with this ligand, the mean error was +0.6, with a standard deviation of 1.3. Too few have this ion to give an error for those.", "scatter": "Independent searches of one solute's outer waters scatter by about 6 kJ/mol, which here is a standard deviation of about 1.3 in the value.", "log₁₀ K of binding": {"ωB97M-V": 5.4, "PBE0-D3(BJ)": 5.4, "r²SCAN-D4": 5.5}, "agreement": "The 3 methods agree in sign, and span 0.1, or 2% of ωB97M-V's value. They share the structures and the model of the water, whose errors aren't in that spread."}, {"model": "with no outer waters", "equation": "[Ru(H₂O)₆]³⁺ + C₂H₃O₂⁻ ⇌ [Ru(C₂H₃O₂)(H₂O)₅]²⁺ + H₂O", "known_error": "Against 553 binding constants that were measured, or follow from measured constants, ωB97M-V's values with no outer waters were 9.3 powers of ten off on average (185% of their mean size), with a mean error of +9.3. The other methods' average misses were: PBE0-D3(BJ) 10.0, r²SCAN-D4 10.1, LC-ωPBE-D3(BJ) 10.4, CCSD(T) 9.1 (on 188). Between like-charged cases that differ only in the ion or the ligand, the 2741 changes were off by 121% of their measured mean size, and 93% of the 1754 of a power of ten or more had the right sign. Within one oxidation state, the 2708 changes were off by 120% of their measured mean size, and 93% of the 1736 of a power of ten or more had the right sign. The check of ωB97M-V, whose marks were 2 powers of ten, 50% and 85%, was missed. For the 270 with a ligand that we class, like this one, as binding by one donor, the mean error was +6.9, with a standard deviation of 5.1. For the 51 with this case's charges, the mean error was +10.5, with a standard deviation of 5.4. For the 17 with this ligand, the mean error was +5.8, with a standard deviation of 2.4. Too few have this ion to give an error for those.", "log₁₀ K of binding": {"ωB97M-V": 16.5, "PBE0-D3(BJ)": 17.4, "r²SCAN-D4": 18.5, "LC-ωPBE-D3(BJ)": 16.3}, "agreement": "The 4 methods agree in sign, and span 2.2, or 13% of ωB97M-V's value. They share the structures and the model of the water, whose errors aren't in that spread.", "in_another_continuum": {"ωB97M-V in C-PCM": 26.9}}], "free_energy's_parts_kJ_per_mol": {"ωB97M-V energy in a vacuum": -1402.0, "ωB97M-V SMD solvation": 1298.7, "B3LYP-D4 nuclear motion, with spin and symmetry": 9.2, "total with no outer waters": -94.1, "ωB97M-V change to the model with outer waters": 63.3, "total with 12 outer waters": -30.8}, "species": [{"species": "[Ru(H₂O)₆]³⁺", "spin": "doublet", "spins_tried": ["doublet"], "ωB97M-V_⟨S²⟩": 0.752, "coordination_number": 6, "shape": "octahedral", "bonds_to_the_centre": [{"donor": "H₂O", "B3LYP-D4_lengths_Å": [2.025, 2.026, 2.033, 2.034, 2.084, 2.084], "ωB97M-V_bond_orders": [0.41, 0.41, 0.41, 0.41, 0.35, 0.35]}], "ωB97M-V_charges_e": {"Ru": 1.47, "H₂O, on average": 0.26}, "ωB97M-V_spin_on_the_centre": 0.92, "most_positive_proton": {"on": "O", "ωB97M-V_charge_e": 0.459, "B3LYP-D4_bond_length_Å": 0.975}, "ωB97M-V_levels_eV": {"highest filled": -10.667, "lowest empty": -1.834}, "ωB97M-V_dipole_D": 0.03, "ωB97M-V_SMD_solvation_energy_kJ_per_mol": -1990.6, "B3LYP-D4_zero_point_energy_kJ_per_mol": 409.2, "symmetry_number": 24, "searched": {"relaxations by the learned potential": 396, "constitutions ranked by DFT": 6, "forms that DFT began to relax": 10}, "its_clusters_with_outer_waters": [{"hydrogen_bonds_given_to_the_outer_waters": 12, "hydrogen_bonds_taken_from_them": 2, "ωB97M-V_charge_on_them_e": 0.99, "B3LYP-D4_bonds_to_the_centre_Å": {"H₂O": [2.018, 2.02, 2.039, 2.05, 2.105, 2.11]}, "ωB97M-V_chemical_potential_less_that_with_no_outer_waters_kJ_per_mol": -108.7}, {"hydrogen_bonds_given_to_the_outer_waters": 12, "hydrogen_bonds_taken_from_them": 2, "ωB97M-V_charge_on_them_e": 0.98, "B3LYP-D4_bonds_to_the_centre_Å": {"H₂O": [2.026, 2.027, 2.041, 2.057, 2.096, 2.103]}, "ωB97M-V_chemical_potential_less_that_with_no_outer_waters_kJ_per_mol": -104.3}, {"hydrogen_bonds_given_to_the_outer_waters": 12, "hydrogen_bonds_taken_from_them": 2, "ωB97M-V_charge_on_them_e": 1.02, "B3LYP-D4_bonds_to_the_centre_Å": {"H₂O": [2.021, 2.027, 2.031, 2.058, 2.094, 2.121]}, "ωB97M-V_chemical_potential_less_that_with_no_outer_waters_kJ_per_mol": -104.6}]}, {"species": "C₂H₃O₂⁻", "spin": "singlet", "ωB97M-V_most_negative_donor's_charge_e": -0.8, "ωB97M-V_levels_eV": {"highest filled": -9.431, "lowest empty": 1.207}, "ωB97M-V_dipole_D": 5.56, "ωB97M-V_SMD_solvation_energy_kJ_per_mol": -301.2, "B3LYP-D4_zero_point_energy_kJ_per_mol": 126.5, "symmetry_number": 1, "searched": {"relaxations by the learned potential": 132, "constitutions ranked by DFT": 1, "forms that DFT began to relax": 1}, "its_clusters_with_outer_waters": [{"hydrogen_bonds_given_to_the_outer_waters": 0, "hydrogen_bonds_taken_from_them": 5, "ωB97M-V_charge_on_them_e": -0.38, "ωB97M-V_chemical_potential_less_that_with_no_outer_waters_kJ_per_mol": -10.3}, {"hydrogen_bonds_given_to_the_outer_waters": 0, "hydrogen_bonds_taken_from_them": 6, "ωB97M-V_charge_on_them_e": -0.39, "ωB97M-V_chemical_potential_less_that_with_no_outer_waters_kJ_per_mol": -15.6}, {"hydrogen_bonds_given_to_the_outer_waters": 0, "hydrogen_bonds_taken_from_them": 5, "ωB97M-V_charge_on_them_e": -0.39, "ωB97M-V_chemical_potential_less_that_with_no_outer_waters_kJ_per_mol": -14.6}]}, {"species": "[Ru(C₂H₃O₂)(H₂O)₅]²⁺", "spin": "doublet", "spins_tried": ["doublet"], "ωB97M-V_⟨S²⟩": 0.752, "coordination_number": 6, "shape": "octahedral", "opposite_each_other": ["H₂O and H₂O", "H₂O and H₂O", "H₂O and carboxyl O of C₂H₃O₂"], "bonds_to_the_centre": [{"donor": "carboxyl O of C₂H₃O₂", "B3LYP-D4_lengths_Å": [1.982], "ωB97M-V_bond_orders": [0.54]}, {"donor": "H₂O", "B3LYP-D4_lengths_Å": [2.037, 2.037, 2.067, 2.082, 2.105], "ωB97M-V_bond_orders": [0.4, 0.4, 0.34, 0.37, 0.32]}], "ωB97M-V_charges_e": {"Ru": 1.41, "C₂H₃O₂": -0.49, "H₂O, on average": 0.22}, "ωB97M-V_spin_on_the_centre": 0.91, "most_positive_proton": {"on": "O", "ωB97M-V_charge_e": 0.455, "B3LYP-D4_bond_length_Å": 0.974}, "ωB97M-V_levels_eV": {"highest filled": -10.106, "lowest empty": -1.476}, "ωB97M-V_dipole_D": 14.8, "ωB97M-V_SMD_solvation_energy_kJ_per_mol": -962.3, "B3LYP-D4_zero_point_energy_kJ_per_mol": 471.2, "symmetry_number": 4, "searched": {"relaxations by the learned potential": 704, "constitutions ranked by DFT": 35, "forms that DFT began to relax": 15}, "B3LYP-D4_harmonic_wavenumbers_cm⁻¹": "40 55 80 102 112 135 146 157 168 173 183 202 212 225 232 240 281 322 387 420 424 429 443 473 484 506 520 572 613 615 700 762 766 778 816 841 945 1019 1045 1056 1315 1380 1407 1419 1571 1588 1592 1593 1598 1640 2986 3049 3131 3174 3692 3696 3707 3709 3750 3773 3774 3778 3786", "B3LYP-D4_atoms_Å": "Ru 0.000 0.000 0.000; O -1.039 1.663 -0.292; C -1.520 2.467 0.619; C -2.281 3.639 0.065; O -1.371 2.296 1.839; H -1.613 4.232 -0.579; H -2.675 4.265 0.874; H -3.105 3.273 -0.567; O -1.741 -1.049 0.138; O 1.731 1.067 -0.125; O 0.018 -0.177 -2.097; O -0.003 0.142 2.078; O 1.062 -1.767 0.156; H -0.350 -1.014 -2.433; H 0.882 0.253 2.465; H 1.563 -1.927 0.976; H 2.295 0.916 -0.905; H -1.934 -1.697 -0.564; H 2.308 1.090 0.659; H -0.504 1.007 2.225; H -1.933 -1.474 0.993; H 1.631 -2.028 -0.590; H -0.495 0.527 -2.535", "its_clusters_with_outer_waters": [{"hydrogen_bonds_given_to_the_outer_waters": 9, "hydrogen_bonds_taken_from_them": 4, "ωB97M-V_charge_on_them_e": 0.6, "B3LYP-D4_bonds_to_the_centre_Å": {"carboxyl O of C₂H₃O₂": [2.035], "H₂O": [2.021, 2.038, 2.049, 2.097, 2.119]}, "ωB97M-V_chemical_potential_less_that_with_no_outer_waters_kJ_per_mol": -65.1}], "the_first_cluster's_B3LYP-D4_atoms_Å": "Ru 0.000 0.000 0.000; O -1.239 1.614 0.013; C -1.320 2.510 0.951; C -2.169 3.705 0.618; O -0.740 2.408 2.049; H -1.704 4.248 -0.220; H -2.265 4.371 1.483; H -3.162 3.372 0.280; O -1.608 -1.248 0.234; O 1.560 1.250 -0.299; O -0.284 -0.179 -2.092; O 0.295 0.046 2.076; O 1.230 -1.625 0.015; H -0.729 -1.057 -2.250; H 1.247 -0.125 2.277; H 2.006 -1.508 0.605; H 2.266 0.963 -0.977; H -1.611 -1.956 -0.463; H 2.064 1.577 0.500; H 0.044 0.983 2.315; H -1.680 -1.655 1.147; H 1.456 -2.155 -0.808; H -0.907 0.526 -2.436; O 3.065 2.059 1.748; H 3.843 2.556 1.452; H 2.545 2.675 2.330; O -1.565 -1.930 2.771; H -0.821 -1.295 2.839; H -1.186 -2.794 2.997; O 2.948 -0.664 1.990; H 3.183 0.292 2.010; H 3.343 -1.081 2.795; O 1.571 -3.037 -2.156; H 1.804 -2.382 -2.858; H 2.247 -3.731 -2.184; O -3.036 -3.884 -3.630; H -3.040 -4.852 -3.566; H -2.902 -3.703 -4.575; O 1.884 -0.828 -3.695; H 1.069 -0.465 -3.280; H 1.782 -0.713 -4.652; O 1.458 3.711 3.151; H 0.594 3.372 2.833; H 1.440 3.589 4.112; O 4.758 -1.133 -0.149; H 4.744 -2.075 -0.378; H 4.169 -1.054 0.634; O -1.217 -2.674 -1.996; H -0.337 -3.093 -2.092; H -1.840 -3.138 -2.608; O 3.458 0.544 -1.904; H 3.953 -0.114 -1.357; H 3.040 0.033 -2.633; O 4.050 -1.841 4.197; H 3.389 -2.217 4.800; H 4.625 -2.590 3.970; O -1.991 1.774 -2.614; H -1.882 1.963 -1.655; H -1.618 2.543 -3.072"}], "notes_on_the_results": {"doubts": ["[Ru(C₂H₃O₂)(H₂O)₅]²⁺: In a cluster with outer waters: It has an imaginary wavenumber of 107i cm⁻¹, which was counted as real, so it may not be a minimum."]}, "run_times": ["a search by a learned potential (OrbMol-v2, with a cheap continuum), with single points by B3LYP-D4 in C-PCM water in PySCF, 6 runs (3 to 26 atoms): 18 to 407 s each on 8 vCPUs (AMD EPYC, Intel Xeon).", "relaxation of the likeliest forms by B3LYP-D4 in C-PCM water, in PySCF, 4 runs (19 to 23 atoms): 747 to 1,655 s each on 8 vCPUs (AMD EPYC).", "a search by a learned potential (OrbMol-v2, with a cheap continuum), with single points and forces by B3LYP-D4 in C-PCM water in PySCF, 3 runs (19 to 26 atoms): 160 to 807 s each on 8 vCPUs (AMD EPYC, Intel Xeon).", "relaxation of the likeliest forms by B3LYP-D4 in C-PCM water, in PySCF, 2 runs (3 to 7 atoms): 17 to 29 s each on 4 vCPUs (AMD EPYC).", "vibrations by B3LYP-D4 in C-PCM water, in PySCF, 2 runs (3 to 7 atoms): 5 to 31 s each on 4 vCPUs (AMD EPYC).", "def2-TZVPD single points in PySCF, in four functionals in SMD water, and in ωB97M-V also in C-PCM and a vacuum, 10 runs (3 to 23 atoms): 11 to 944 s each on 4 vCPUs (AMD EPYC, Intel Xeon).", "vibrations by B3LYP-D4 in C-PCM water, in PySCF, 2 runs (19 to 23 atoms): 388 to 755 s each on 16 vCPUs (AMD EPYC).", "a search of outer waters by a learned potential (OrbMol-v2, with a cheap continuum), 7 runs (43 to 59 atoms): 577 to 1,204 s each on 32 vCPUs (AMD EPYC, Intel Xeon).", "relaxation with outer waters by B3LYP-D4 in C-PCM water, in PySCF, 6 runs (43 to 55 atoms): 378 to 1,447 s each on 16 vCPUs (AMD EPYC, Intel Xeon).", "vibrations with outer waters by B3LYP-D4 in C-PCM water, in PySCF, 16 runs (43 to 59 atoms): 1,061 to 2,531 s each on 32 vCPUs (AMD EPYC, Intel Xeon).", "def2-TZVPD single points in PySCF, in three functionals in SMD water, 3 runs (55 atoms): 1,145 to 2,246 s each on 16 vCPUs (AMD EPYC).", "def2-TZVPD single points in PySCF, in three functionals in SMD water, 3 runs (43 atoms): 897 to 1,159 s each on 8 vCPUs (AMD EPYC).", "relaxation with outer waters by B3LYP-D4 in C-PCM water, in PySCF (59 atoms): 1,028 s on 32 vCPUs (AMD EPYC).", "def2-TZVPD single points in PySCF, in three functionals in SMD water (59 atoms): 1,410 s on 32 vCPUs (AMD EPYC)."]}